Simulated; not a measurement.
{"material": "amorphous C₇₀Si₃₀ at 2.826 g/cm³", "family": "covalent amorphous films", "design": {"base": "C", "second": "Si", "second_percent": 30, "third": null, "third_percent": 0, "fourth": null, "fourth_percent": 0, "packing": 101}, "nominal_atomic_percent": {"C": 70.0, "Si": 30.0}, "method": "One cell of this glass, which learned potentials quenched from the melt and DFT then relaxed. One cell's values scatter about the glass's. Springs hindered gas molecules from forming while it was hot, and where there is Si they also hinder any O from bonding to C or H. The density is an input. So fast a quench leaves far more dangling bonds than a real film has, and the composition may really crystallise or unmix. VASP then calculated the cells in r²SCAN+rVV10 at one k-point, without spin. A cell counts as relaxed if no force is over 0.15 eV/Å. A learned potential proposes how the ions follow a strain or a field, and directions in which it slides are pinned. That can leave one cell's modulus a fifth too high. The moduli are Voigt's averages, an upper bound. Neighbours are counted within 0.4 Å of the sum of their covalent radii but not across four-membered rings, and their means are over the atoms other than hydrogen. The mean bond length averages each kind of bond's median, and leaves out bonds to hydrogen. The formation energy is from the elements' crystals and molecules, whose runs had their own cutoff and k-meshes, with no correction. The electrons' responses are plain r²SCAN's. The spectrum is of independent electrons on a finer mesh, with the empty bands raised by HSE06's shift. The index is at 633 nm, from ε∞ in a finite field, with that spectrum's dispersion. A defect's absorption can pull a cell's index below √ε∞.", "check_against_measurements": {"summary": "Against measurements on deposited films, at their measured densities, this method's mean error, and its root-mean-square error in a change, were: Young's modulus 15% high and 31% (9 cases, and 4 with no value); index 31% high and 76% (10 cases, and 7 with no value); dielectric constant κ 4% low and 23% (13 cases, and 1 with no value). Over amorphous materials of all sorts, they were 1% high and 2% for 50 bond lengths, and 1% high and 13% for 53 coordination numbers. The index did no better than predicting no change. No formation energy or thermal conductivity was compared.", "properties": {"Young's modulus": {"bar": "missed, with an error in a change of 31%, against a bar of 22% and 143% for predicting no change", "least_change_taken_as_resolved": "37%"}, "dielectric constant κ": {"bar": "missed, with an error in a change of 23%, against a bar of 15% and 40% for predicting no change", "least_change_taken_as_resolved": "27%"}, "mean bond length": {"bar": "missed, with an error in a change of 2.7% among films, against a bar of 2% and 22% for predicting no change", "least_change_taken_as_resolved": "4%"}, "mean coordination number": {"bar": "missed, with an error in a change of 13% (15% among films), against a bar of 10% and 69% for predicting no change", "least_change_taken_as_resolved": "17%"}}, "failed": {"refractive index": "an error in a change of 76%, against a bar of 3.5% and 18% for predicting no change"}}, "atoms_in_the_cell": {"C": 70, "Si": 30}, "density_g_per_cm3": 2.826, "youngs_modulus_gpa": 319.588, "mean_coordination": 3.78, "mean_bond_length_angstrom": 1.772, "formation_energy_ev_per_atom": 0.491, "pressure_gpa": -1.83, "bulk_modulus_gpa": 187.858, "shear_modulus_gpa": 131.36, "hse06_gap_between_levels_at_gamma_ev": 0.617, "failures": ["It gave no response to a field. Its ε∞ was very uneven or far too large, as a level in the gap can make it, and is left out."], "structure_from_the_learned_potential": {"cubic_cell_side_angstrom": 9.964, "positions_angstrom": {"C": [[0.481, 2.827, 4.324], [0.899, 8.58, 5.468], [4.443, 7.321, 2.54], [1.91, 6.665, 4.181], [3.942, 3.398, 9.319], [0.705, 5.924, 4.828], [5.886, 2.91, 5.094], [5.278, 2.117, 1.862], [1.091, 4.638, 9.058], [4.04, 0.431, 5.594], [2.667, 4.228, 7.014], [1.212, 4.259, 7.523], [2.461, 8.505, 5.732], [5.314, 6.317, 9.598], [9.45, 9.672, 3.783], [3.881, 7.81, 1.159], [3.743, 4.794, 1.974], [2.972, 9.009, 7.139], [8.307, 5.16, 6.591], [5.51, 8.792, 9.398], [6.935, 4.636, 2.853], [5.789, 6.029, 8.121], [7.13, 0.712, 5.89], [6.459, 1.726, 8.696], [0.001, 9.938, 8.37], [7.605, 0.015, 0.192], [6.603, 2.695, 7.5], [0.965, 3.078, 9.398], [7.886, 8.381, 6.948], [3.857, 3.616, 7.835], [4.668, 6.605, 7.205], [9.705, 5.257, 9.612], [2.889, 7.11, 5.277], [0.844, 2.786, 7.853], [7.735, 0.999, 9.015], [3.166, 9.572, 4.758], [9.733, 6.98, 1.377], [0.452, 6.936, 7.888], [2.002, 9.767, 2.568], [5.98, 4.438, 5.547], [2.149, 5.661, 9.304], [6.626, 8.789, 0.206], [7.916, 4.838, 4.035], [1.879, 1.897, 7.127], [9.925, 5.608, 1.143], [2.694, 0.499, 9.742], [0.061, 4.591, 2.064], [7.078, 9.552, 6.868], [6.484, 6.348, 0.602], [7.733, 1.743, 3.015], [9.414, 2.242, 7.404], [9.317, 6.596, 8.972], [7.455, 4.878, 5.334], [2.077, 0.266, 3.948], [4.146, 9.917, 6.873], [1.844, 6.769, 8.552], [9.824, 3.304, 1.577], [0.583, 7.396, 4.415], [7.425, 8.056, 2.442], [8.661, 4.106, 9.577], [9.408, 7.557, 0.159], [4.532, 7.662, 9.701], [4.937, 5.334, 4.821], [6.602, 2.024, 6.127], [3.122, 2.779, 6.815], [6.907, 7.618, 1.119], [6.635, 9.19, 3.043], [8.974, 1.101, 8.287], [9.636, 3.107, 0.188], [0.647, 9.912, 4.737]], "Si": [[3.494, 5.593, 6.08], [6.697, 0.73, 1.832], [5.623, 0.056, 8.01], [5.002, 7.158, 5.428], [0.445, 1.668, 5.804], [5.565, 4.264, 7.376], [9.509, 2.068, 2.839], [9.255, 7.907, 3.032], [4.074, 2.248, 5.317], [3.803, 5.104, 0.121], [0.347, 0.159, 2.019], [0.226, 5.549, 6.584], [4.872, 8.656, 3.731], [7.16, 4.608, 0.885], [2.826, 6.422, 2.456], [5.192, 5.567, 2.947], [1.926, 0.3, 8.13], [9.805, 4.601, 3.883], [2.557, 2.285, 0.112], [2.977, 9.407, 1.166], [7.632, 6.671, 7.738], [6.389, 2.898, 3.236], [7.726, 0.289, 4.163], [5.632, 2.841, 0.125], [2.28, 2.211, 3.87], [9.385, 9.344, 0.088], [3.417, 7.602, 8.19], [9.765, 8.511, 7.061], [3.469, 2.905, 2.074], [8.236, 3.626, 7.727]]}}, "structure_relaxed_by_dft": {"cubic_cell_side_angstrom": 9.964, "positions_angstrom": {"C": [[0.488, 2.834, 4.325], [0.923, 8.595, 5.463], [4.464, 7.316, 2.568], [1.934, 6.686, 4.172], [3.933, 3.396, 9.306], [0.713, 5.953, 4.79], [5.893, 2.917, 5.097], [5.254, 2.101, 1.871], [1.065, 4.628, 9.059], [4.087, 0.431, 5.603], [2.632, 4.219, 7.015], [1.184, 4.244, 7.512], [2.48, 8.519, 5.729], [5.313, 6.33, 9.6], [9.501, 9.782, 3.775], [3.831, 7.764, 1.191], [3.736, 4.78, 1.969], [2.96, 9.017, 7.135], [8.292, 5.181, 6.575], [5.462, 8.814, 9.44], [6.919, 4.646, 2.836], [5.787, 6.041, 8.134], [7.149, 0.73, 5.912], [6.467, 1.732, 8.69], [0.014, 9.926, 8.388], [7.593, 0.002, 0.199], [6.6, 2.699, 7.497], [0.968, 3.042, 9.375], [7.898, 8.402, 6.965], [3.853, 3.624, 7.82], [4.665, 6.617, 7.199], [9.672, 5.234, 9.596], [2.915, 7.123, 5.29], [0.84, 2.771, 7.85], [7.742, 1.0, 9.014], [3.211, 9.572, 4.754], [9.752, 6.925, 1.373], [0.433, 6.931, 7.893], [2.038, 9.945, 2.563], [5.983, 4.443, 5.534], [2.119, 5.646, 9.305], [6.591, 8.78, 0.22], [7.913, 4.85, 4.018], [1.887, 1.902, 7.136], [9.918, 5.551, 1.132], [2.714, 0.495, 9.733], [0.04, 4.517, 2.042], [7.101, 9.563, 6.898], [6.495, 6.366, 0.592], [7.726, 1.76, 3.005], [9.413, 2.231, 7.4], [9.286, 6.573, 8.958], [7.451, 4.873, 5.315], [2.111, 0.304, 3.988], [4.154, 9.925, 6.884], [1.809, 6.773, 8.581], [9.806, 3.202, 1.564], [0.61, 7.444, 4.395], [7.491, 8.084, 2.424], [8.641, 4.103, 9.568], [9.402, 7.514, 0.169], [4.497, 7.659, 9.722], [4.927, 5.321, 4.816], [6.62, 2.041, 6.128], [3.111, 2.78, 6.809], [6.909, 7.619, 1.125], [6.626, 9.204, 3.045], [8.985, 1.102, 8.306], [9.64, 3.098, 0.168], [0.696, 9.952, 4.761]], "Si": [[3.468, 5.571, 6.098], [6.678, 0.719, 1.844], [5.595, 0.067, 8.042], [4.946, 7.145, 5.424], [0.472, 1.672, 5.818], [5.562, 4.282, 7.374], [9.494, 2.023, 2.904], [9.272, 7.919, 2.994], [4.094, 2.247, 5.327], [3.8, 5.104, 0.125], [0.383, 0.108, 1.984], [0.218, 5.558, 6.56], [4.907, 8.648, 3.758], [7.143, 4.624, 0.871], [2.853, 6.423, 2.469], [5.18, 5.56, 2.955], [1.926, 0.296, 8.128], [9.789, 4.618, 3.863], [2.572, 2.282, 0.108], [2.976, 9.41, 1.155], [7.619, 6.667, 7.757], [6.363, 2.91, 3.222], [7.716, 0.297, 4.167], [5.62, 2.845, 0.121], [2.289, 2.255, 3.878], [9.355, 9.312, 0.089], [3.397, 7.59, 8.192], [9.79, 8.516, 7.049], [3.454, 2.902, 2.068], [8.232, 3.629, 7.705]]}}, "run_times": ["melt and quenches on learned NEPs in LAMMPS, and an anneal on PET-MAD-S 1.6, 6 runs (100 atoms): 2,993 to 3,253 s each on 4 vCPUs (Intel Xeon).", "r²SCAN+rVV10 relaxation in VASP, 3 runs (100 atoms): 482 to 1,133 s each on 16 vCPUs (AMD EPYC).", "r²SCAN response to a field in VASP, 2 runs (100 atoms): 1,587 to 1,639 s each on 16 vCPUs (AMD EPYC).", "r²SCAN+rVV10 force constants in VASP, with no result: 353 s on 16 vCPUs (AMD EPYC).", "r²SCAN+rVV10 elastic constants in VASP, 3 runs (100 atoms): 617 to 1,255 s each on 16 vCPUs (AMD EPYC).", "HSE06 levels in VASP, 3 runs (100 atoms): 62 to 104 s each on 16 vCPUs (AMD EPYC, Intel Xeon).", "r²SCAN optical spectrum in VASP, 3 runs (100 atoms): 284 to 450 s each on 16 vCPUs (AMD EPYC, Intel Xeon).", "r²SCAN+rVV10 force constants in VASP (100 atoms): 654 s on 16 vCPUs (AMD EPYC).", "r²SCAN response to a field in VASP, with no result: 62 s on 16 vCPUs (AMD EPYC)."]}